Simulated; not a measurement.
{"formula": "Al", "space_group": "Fm-3m", "property": "optical response and colour of a metal", "method": {"name": "r²SCAN", "program": "dft", "known_error": "In our tests on 21 metals, its reflectance near 633 nm missed the measured one by 4 percentage points in the median, but by 19 to 28 in copper, TiN and AuAl₂, and in an earlier test by 38 in VN."}, "notes": ["The spectrum is that of independent particles, without local fields or spin–orbit coupling. The free electrons' damping isn't calculated, but taken as 0.1 eV. The transitions between bands are smeared by 0.1 eV, and their lifetimes, which would smooth peaks and dips, are left out.", "A reflectance is a flat surface's at normal incidence, and the colour is that of its mirror reflection in daylight. They and ε are means over polarisations. The film is free-standing and has that mean ε, and the sunlight is AM1.5G. The sphere is far smaller than the wavelength, and a value for a range is a mean over photon energy. The dip is the lowest clear local minimum from 390 to 750 nm, and its place is only rough.", "The lowest plasmon is taken as the first energy at which ε₁ rises through zero with an ε₂ under 2, or under 5 if that zero is sharp. The strongest peak of energy loss can lie far higher. Over 8 eV ε₁ often grazes zero, so the plasmon can be many eV wide, and another zero could have counted. Its energy hasn't been tested against measurement."], "caution": "The crystal's structure or ground state is in some doubt; see the notes after the results.", "structure": {"cell": {"a": 3.993}, "sites": [["Al", "4a", 0, 0, 0]], "relaxed_in": "r²SCAN", "starting_structure": "a measured one from the Crystallography Open Database"}, "values": {"unscreened_plasma_energy_of_free_electrons_eV": 12.37, "lowest_plasmon_eV": 16.1, "interband_onset_eV": null, "reflectance_percent": {"450 nm": 89, "550 nm": 89, "633 nm": 86, "650 nm": 84}, "permittivity_at_633_nm": {"ε1": -61, "ε2": 49}, "dip_in_reflectance": {"wavelength_nm": 710, "reflectance_percent": 73}, "interband_ε2": {"0.5 eV": 21, "0.75 eV": 52, "1 eV": 56, "1.25 eV": 22, "1.5 eV": 17, "2 eV": 39, "3 eV": 7.9, "5 eV": 1.5}, "plasmonic_quality_−ε1/ε2_at_633_nm": 1.2, "colour_CIELAB": {"L*": 95, "a*": -1, "b*": -1, "C*": 1}, "sunlight_absorbed_by_an_opaque_piece_percent": 11, "daylight_through_a_10_nm_film_percent": 6, "absorption_of_a_small_sphere_in_water_um2_per_um3": {"400 to 700 nm": 2.9, "700 to 1350 nm": 1.2}, "mean_interband_ε2_from_800_to_2500_nm": 37}, "measured": ["The measured plasma energy is 12.5 eV, by fitting optical data (quoted by Prandini et al., arXiv:1906.06942, 2019).", "Measured: plasma energy 14.8 eV.", "Measured: plasma energy 12.5 eV (Drude fit to optical data).", "Measured: plasma energy 14.76 eV (Drude fit to measurements, epsilon infinity taken as 1)."], "ground_state": {"method": "r²SCAN", "program": "dft", "energy_above_hull_meV_per_atom": 0, "magnetic_order": "none"}, "notes_on_the_results": {"notes": ["With the transitions between bands, the lowest plasmon lies at 16.10 eV, where the mean ε₁ rises through zero and ε₂, with the free electrons' part, is 0.04.", "Up to 8 eV, the mean ε₂ of the transitions between bands has local peaks of 80 at 0.9 eV and 63 at 1.9 eV. It is already over 1 at 0.3 eV, the lowest energy that is looked at, so no onset is given. A clear window, in which it stays under 1 just above the plasmon, is looked for only where the plasmon lies under 5 eV.", "Between 0.5 and 5 eV, a small sphere of it in water absorbs with its most prominent peak at 1.71 eV, where its cross-section for each volume is 4.1 μm² per μm³ and ε is −22 + 36i. By 5 eV that cross-section has risen further, to 22. The sphere's plasmon needs ε₁ near −3.5 and a small ε₂.", "The remaining notes are on the crystal's structure and ground state.", "Learned potentials relaxed some other structures of this formula and put them higher, and DFT didn't calculate them, so one may still be lower."]}, "run_times": {"this_property": ["r²SCAN single point with independent-particle optics (1 atom, 15×15×15 k-mesh, 6 empty bands): 7 s on 4 vCPUs (AMD EPYC)."]}}